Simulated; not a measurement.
{"formula": "CsF5", "space_group": "P6_3/mmc", "property": "band gap", "method": {"name": "HSE06, without phonons or spin–orbit coupling, but for the values that name the coupling", "program": "dft", "known_error": "In our tests on 150 semiconductors to which it gave 1 to 4 eV, HSE06 missed the measured gap by 0.3 eV on average, and was up to about 1 eV too narrow in ionic ones."}, "notes": ["HSE06's band edges were sought on its k-mesh, at points where the ground state's bands lie at or near their edges, and where its own levels pointed to a narrower gap. So a place that symmetry doesn't fix is usually taken from those bands, and is only rough.", "Coordinates of k are in the reciprocal axes of the conventional cell.", "The remaining notes are on the crystal's structure and ground state.", "DFT overbinds the F₃⁻ ion. In our test of the free ion, F⁻ and F₂ bind by 1.03 eV in CCSD(T), but by 1.76 in r²SCAN and 1.24 in HSE06. So a crystal that holds it can seem more stable than it is, by about that difference for each ion. In our tests on three salts of Br₃⁻ and I₃⁻, which are measured from the solid halogens, r²SCAN and HSE06 differed by under 0.1 eV, against 0.6 to 0.7 for those of F₃⁻."], "values": {"band_gap_eV": 3.45, "gap_type": "indirect", "valence_top_at": "L", "conduction_bottom_at": "Γ", "least_direct_gap_eV": 3.77, "least_direct_gap_at": "near k = (0.12, 0.08, 0.25)", "band_gap_with_spin_orbit_eV": 3.44}, "structure": {"cell": {"a": 5.454, "c": 9.145}, "sites": [["Cs", "2c", "1/3", "2/3", 0.25], ["F", "2d", "1/3", "2/3", 0.75], ["F", "4e", 0, 0, 0.1733], ["F", "4f", "1/3", "2/3", 0.5629]], "relaxed_in": "r²SCAN", "starting_structure": "a calculated one from the Alexandria database"}, "ground_state": {"method": "r²SCAN", "program": "dft", "energy_above_hull_meV_per_atom": 59, "band_gap_eV": 1.7, "magnetic_order": "none"}, "notes_on_the_results": {"notes": ["The gap with spin–orbit coupling is HSE06's, less the 0.01 eV that the coupling takes from the gap in r²SCAN on this structure.", "The remaining notes are on the crystal's structure and ground state.", "The crystal's relaxation began in space group P2_1/m with 12 atoms in the primitive cell, and ended within 0.03 Å of the higher symmetry of space group P6_3/mmc."]}, "run_times": {"this_property": ["HSE06 single point with band energies (12 atoms, 48 k-points, bands at 7 k-points): 24 s on 16 vCPUs (Intel Xeon).", "r²SCAN+SOC single point with band energies (12 atoms, 48 k-points, with a search for the band edges over many further k-points): 11 s on 16 vCPUs (Intel Xeon).", "Together these used 9.3 vCPU-minutes.", "Of these, the runs added for a study of the band edges with spin–orbit coupling (methods run: r²SCAN+SOC) used 2.9 vCPU-minutes.", "A calculation may also rest on runs that weren't added for it."]}}